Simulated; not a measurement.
{"formula": "Ca4Mn3O3(BO3)3(CO3)", "space_group": "P6_3", "property": "relaxed structure and formation energy", "method": {"name": "r²SCAN+U (U = 1.7 eV on Mn)", "program": "dft", "known_error": "On oxides and halides with a U in our tests, it missed measured formation enthalpies by 0.03 eV per atom and volumes by 1% on average. Its competing phases and elements may have used any of our builds. Put on one zero, their energies agreed within 0.13 meV per atom in nine of ten, but about one magnetic run in fifty ended in another state."}, "notes": ["A learned potential took the relaxation's first steps, and DFT finished it. No distortion of lower symmetry was looked for, except any that an order of spins or orbitals brings, so the crystal may be unstable against one.", "The hull is built from a list of measured and predicted phases of these elements, in the same method. Most of those were relaxed by a learned potential and then loosely by DFT, which in a few left the potential's cell as it was.", "The energies of the metals with a U, and of O₂, F₂ and Cl₂, each have a shift that is fitted to measured formation enthalpies.", "A label such as Ca1 counts that element's sites, in the structure's order.", "Our list of phases has no other structure of this formula, so none was compared.", "In our tests on oxides, the gap in r²SCAN with a U missed measured ones by 0.5 eV on average, and was about as often too wide as too narrow.", "r²SCAN+U can choose the wrong magnetic order, or give one to a crystal that really has none."], "caution": "Some of these results are doubtful; see the notes after them.", "structure": {"cell": {"a": 10.61, "c": 5.897}, "sites": [["Ca", "2b", "1/3", "2/3", 0], ["Ca", "6c", 0.132, 0.3017, 0.0039], ["Mn", "6c", 0.0007, 0.5003, 0.7529], ["B", "6c", 0.2175, 0.4482, 0.5029], ["C", "2a", 0, 0, 0.1851], ["O", "6c", 0.0521, 0.1386, 0.6812], ["O", "6c", 0.0835, 0.6848, 0.5006], ["O", "6c", 0.0935, 0.6206, 0.0035], ["O", "6c", 0.1675, 0.4697, 0.2976], ["O", "6c", 0.1711, 0.4737, 0.7083]], "relaxed_in": "r²SCAN+U (U = 1.7 eV on Mn)", "before_relaxation": {"source": "a calculated one from the Materials Project", "space_group": "P6_3", "cell": {"a": 10.732, "c": 5.989}, "sites": [["Ca", "2b", "1/3", "2/3", 0], ["Ca", "6c", 0.1313, 0.3019, 0.0047], ["Mn", "6c", 0.0005, 0.5003, 0.7541], ["B", "6c", 0.2168, 0.447, 0.5042], ["C", "2a", 0, 0, 0.1892], ["O", "6c", 0.05, 0.1381, 0.6853], ["O", "6c", 0.0839, 0.6841, 0.5022], ["O", "6c", 0.0958, 0.6215, 0.0046], ["O", "6c", 0.1665, 0.467, 0.3001], ["O", "6c", 0.1701, 0.4715, 0.7082]]}}, "values": {"formation_energy_eV_per_atom": -2.723, "energy_above_hull_meV_per_atom": 0, "band_gap_eV": 1.8, "gap_is_direct": false, "least_direct_gap_eV": 1.95, "density_g_per_cm3": 3.52, "volume_Å3_per_atom": 11.06, "magnetic_order": "ferromagnetic", "kind_of_order_is_decided_in_this_method": true, "net_moment_μB_per_formula_unit": 12.0, "dimensions_of_bonding": 3, "is_polar": true, "nearest_neighbours_Å": {"C–O": 1.29, "B–O": 1.38, "Mn–O": 1.88, "Ca–O": 2.33}, "neighbours": {"Ca1": "9 O (3 at 2.34, 3 at 2.57 and 3 at 2.62 Å)", "Ca2": "7 O at 2.33 to 2.71 Å", "Mn": "6 O (4 at 1.88 to 1.98 and 2 at 2.24 to 2.26 Å) [MnO₆ octahedron, uneven bonds, angles 85 to 95°]", "B": "3 O (2 at 1.38 and 1 at 1.39 Å)", "C": "3 O at 1.29 Å", "O1": "1 C at 1.29 Å and 3 Ca (1 at 2.42, 1 at 2.54 and 1 at 2.71 Å)", "O2": "1 B at 1.38 Å, 2 Mn at 2.24 and 2.26 Å and 1 Ca at 2.36 Å", "O3": "2 Mn at 1.88 Å (103° apart) and 2 Ca at 2.33 and 2.34 Å", "O4 and O5": "1 B at 1.38 to 1.39 Å, 1 Mn at 1.98 Å (B–O–Mn 126°) and 2 Ca at 2.38 to 2.62 Å"}, "shortest_distances_of_other_pairs_Å": {"Mn–Mn": 2.95, "Ca–C": 2.98, "Ca–Ca": 3.36, "Ca–Mn": 3.39}, "lowest_mixture_of_other_formulas": [{"formula": "CaMnO(BO3)", "space_group": "Pnma", "share_of_atoms": 0.808, "formation_energy_eV_per_atom": -2.758, "structure_is_by_analogy": true}, {"formula": "CaCO3", "space_group": "R-3c", "share_of_atoms": 0.192, "formation_energy_eV_per_atom": -2.522, "structure_is_from": "the Materials Project"}], "energy_above_that_mixture_meV_per_atom": -10}, "measured": ["Measured: density 3.44 g/cm³ (gaudefroyite, calculated from cell, Mn-deficient composition, X-ray).", "Measured: density 3.44 g/cm³ (gaudefroyite).", "Measured: volume 11.01 Å³/atom (diffraction)."], "notes_on_the_results": {"notes": ["Through its 9 O, Ca1 shares faces with 3 Ca, edges with 6 Mn, and corners with 6 B. Through its 7 O, Ca2 shares a face with 1 Ca, edges with 2 Mn and 1 C, and corners with 6 Ca, 2 Mn, 3 B and 1 C. Through its 6 O, Mn shares edges with 4 Ca and 2 Mn, and corners with 2 Ca and 4 B. Through its 3 O, B shares corners with 5 Ca and 4 Mn. Through its 3 O, C shares edges with 3 Ca, and corners with 3 Ca.", "The formation energy is relative to fcc Ca, Mn's fitted energy, α-rhombohedral B, graphite and O₂'s fitted energy.", "The relaxed crystal is itself among the listed phases, one from the Materials Project, and the Materials Project or the COD lists a sample in its space group.", "Occupations of the d shells' natural orbitals, out of 1 for each spin, with U = 1.7 eV on Mn: Mn, majority 1.00 × 2, 0.99 × 2, 0.46 and minority 0.25, 0.14, 0.09, 0.07, 0.04.", "The electrons with a U may settle in several states, and this is the lowest that a search found in this cell.", "The band gap is indirect, from K to H. Both edges of the gap belong to the majority spin. The least direct gap within one spin lies at K."]}, "run_times": {"relaxation_and_ground_state": ["The learned potential PET-OMat, first guess at the structure, which DFT may not use (52 atoms): 14 s on 4 vCPUs (AMD EPYC).", "r²SCAN+U single point, 23 runs (spin-polarised): from 16 s (52 atoms, 16 k-points, light settings) to 7.3 min (104 atoms, 56 k-points) on 16 vCPUs, summing to 29 min.", "r²SCAN+U search for the lowest filling of the orbitals, 2 runs (52 atoms, 12 k-points, spin-polarised, light settings): 48 to 74 s each on 4 vCPUs (AMD EPYC).", "r²SCAN+U relaxation (52 atoms, 36 k-points, spin-polarised, 6 steps): 58 s on 16 vCPUs (AMD EPYC).", "r²SCAN+U single point with band energies, 2 runs (52 atoms, 112 k-points, spin-polarised): 1.9 min (bands at 37 k-points) and 2.1 min (bands at 49 k-points) on 16 vCPUs (AMD EPYC).", "Together these used 9.3 vCPU-hours."]}}